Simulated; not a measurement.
{"formula": "LiPb2GaCl6", "space_group": "R3", "property": "orbital make-up of the electronic states", "method": {"name": "r²SCAN+rVV10, with Löwdin's projections of the states", "program": "our DFT code", "known_error": "In our tests on 61 crystals, our DFT code and VASP agreed within 0.05 eV on a centre and 1 point on a share nine times in ten, but another choice of orbitals often changes a share by 10 to 60% of itself, and typically moves a centre by 0.1 eV, or by 0.3 for an early metal's d and 0.7 for a metal's p."}, "notes": ["Our DFT code projects the states on free atoms' orbitals, made orthogonal by Löwdin's method, and our own script averages over energy, so counts and shares are approximate.", "A shell's centre is the mean energy of the middle 80% of its filled states, over all its element's atoms, and its marks are the means around their 10% and 90% points. Its count includes its share of the bonds, so a formally empty shell has one too.", "Energies are from the valence-band top, and states are counted down to −17 eV. A shell may have gaps between its marks, so its centre is a mean and needn't be a level. Weight in a distant band can pull a mark far out, and the centre too.", "The shares of the highest filled and the lowest empty state are means over any states that are degenerate with them. Those within 0.3 eV can differ, since a flatter band nearby can outweigh that state.", "The rest of the states lies in shells that aren't named, such as most elements' outer s, or in no orbital, as between the atoms. Most metals' empty p shells aren't projected on, so their neighbours' counts and shares take in part of that weight.", "These states are calculated without spin–orbit coupling, which would split Pb 6p.", "The remaining notes are on the crystal's structure and ground state.", "Without spin–orbit coupling, the gap in r²SCAN+rVV10 of a halide of Tl or Pb is typically about 10% too narrow.", "With spin–orbit coupling a gap in r²SCAN+rVV10 is usually too narrow, so it needn't be nearer the real one than the gap without."], "structure": {"cell": {"a": 7.092, "c": 19.123}, "sites": [["Li", "3a", 0, 0, 0], ["Pb", "3a", 0, 0, 0.1989], ["Pb", "3a", 0, 0, 0.6886], ["Ga", "3a", 0, 0, 0.4912], ["Cl", "9b", 0.0065, 0.7156, 0.0906], ["Cl", "9b", 0.0398, 0.3478, 0.5995]], "relaxed_in": "r²SCAN+rVV10", "starting_structure": "a calculated one from the Alexandria database"}, "values": {"filled_shells": {"Pb 6s": {"electrons_per_atom": 2.0, "centre_eV": -6.7, "lower_mark_eV": -8.4, "upper_mark_eV": -1.2}, "Pb 6p": {"electrons_per_atom": 1.2, "centre_eV": null, "lower_mark_eV": null, "upper_mark_eV": -2.5}, "Ga 4s": {"electrons_per_atom": 1.9, "centre_eV": -2.53, "lower_mark_eV": -4.9, "upper_mark_eV": -0.1}, "Ga 4p": {"electrons_per_atom": 0.9, "centre_eV": null, "lower_mark_eV": null, "upper_mark_eV": -2.2}, "Cl 3p": {"electrons_per_atom": 5.5, "centre_eV": -2.64, "lower_mark_eV": -4.1, "upper_mark_eV": -1.4}}, "shares_within_0.3_eV_of_the_valence_band_top_percent": {"Cl 3p": 51, "Ga 4s": 44, "Pb 6s": 1, "Pb 6p": 1, "Ga 4p": 1, "the rest": 2}, "shares_within_0.3_eV_of_the_conduction_band_bottom_percent": {"Pb 6p": 68, "Ga 4p": 11, "Cl 3p": 9, "the rest": 12}, "shares_of_the_highest_filled_state_percent": {"Cl 3p": 53, "Ga 4s": 40, "Pb 6s": 2, "Pb 6p": 2, "Ga 4p": 1, "the rest": 2}, "shares_of_the_lowest_empty_state_percent": {"Pb 6p": 57, "Ga 4p": 20, "Cl 3p": 10, "Pb 6s": 1, "the rest": 12}}, "ground_state": {"method": "r²SCAN+rVV10", "program": "our DFT code", "energy_above_hull_meV_per_atom": 118, "magnetic_order": "none"}, "notes_on_the_results": {"notes": ["Part of Pb 6p lies far down, among the s bands, which pull its lower mark down to −14.9 eV, and can pull its centre too, which comes out at −5.01 eV, so neither is given as a value.", "Part of Ga 4p lies far down, among the s bands, which pull its lower mark down to −15.0 eV, and can pull its centre too, which comes out at −5.33 eV, so neither is given as a value."]}, "run_times": {"this_property": ["Our DFT code, r²SCAN+rVV10 single point with density of states (10 atoms, 5×5×5 k-mesh, 10×10×10 k-mesh for the density of states): 56 s on 16 vCPUs (Intel Xeon)."]}}